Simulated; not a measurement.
{"formula": "Bi2Fe4O9", "space_group": "Pbam", "property": "the gap and the moments in HISS, a hybrid with two range separations", "method": {"name": "a middle-range hybrid, starting from the crystal as relaxed in r²SCAN+U (U = 2.5 eV on Fe)", "program": "dft", "run_in": "HISS", "in_general": "HISS has exact exchange only at middle range (Lucero et al., 2012). Spin–orbit coupling and zero-point motion are left out. Allowing for those, in our tests it usually beat HSE06 in main-group semiconductors above 1.5 eV (tetrahedral ones mostly within 0.3), copper and silver halides, and wide-gap ionic crystals, though there it stays too narrow. Narrower gaps were too wide, and transition-metal oxides' by up to 3 eV. The DFT code gives the levels and the moments, and our own scripts find the band edges among them.", "caveats": ["Spin–orbit coupling, which is left out, may narrow this gap. In our tests on 266 insulators with bismuth, pooled over methods from PBE and r²SCAN to hybrids and G₀W₀, it took 0.45 eV off the gap in the median, and up to 1.7.", "The authors of HISS fitted its three parameters partly to the band gaps of a small set of solids, and this crystal may have been among them."]}, "notes": ["The DFT code calculated the crystal as relaxed in r²SCAN+U, with no atom moved and in its magnetic order, in HISS, which has exact exchange only at middle range, on PBE: at most 36%, where two electrons are 0.8 Å apart, and none where they meet or are far apart."], "structure": {"cell": {"a": 8.036, "b": 8.462, "c": 6.036}, "sites": [["Bi", "4g", 0.1796, 0.3245, 0], ["Fe", "4e", 0, 0, 0.2592], ["Fe", "4h", 0.1474, 0.6638, 0.5], ["O", "2d", 0, 0.5, 0.5], ["O", "4g", 0.1503, 0.0692, 0], ["O", "4h", 0.134, 0.0931, 0.5], ["O", "8i", 0.1304, 0.7938, 0.2415]], "relaxed_in": "r²SCAN+U (U = 2.5 eV on Fe)", "starting_structure": "a measured one from the Crystallography Open Database"}, "values": {"band_gap_by_HISS_in_eV": 4.55, "excess_of_the_least_direct_gap_over_the_band_gap_by_HISS_in_eV": 0.02}, "notes_on_the_results": {"notes": ["Band gap (HISS): 4.55 eV, indirect. The least direct gap is 4.57 eV. That is in the zone of the magnetic cell, which is twice as large as the crystal's primitive cell and folds its bands. Spin–orbit coupling, which is left out, may narrow this gap. In our tests on 266 insulators with bismuth, pooled over methods from PBE and r²SCAN to hybrids and G₀W₀, it took 0.45 eV off the gap in the median, and up to 1.7. r²SCAN+U's own gap is 2.60 eV, and its least direct gap is 2.61 eV.", "Moments in HISS: Fe1 4.07 (3.95 before), Fe2 3.82 (3.69 before), O4 0.02 to 0.17 (0.02 to 0.18 before) μB, with a net moment of 0.00 μB per formula unit."]}, "run_times": {"this_calculation": ["HISS single point with band energies (60 atoms, 6 k-points, bands at 4 k-points, spin-polarised): 16 min on 32 vCPUs (AMD EPYC)."]}}